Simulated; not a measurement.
{"formula": "Gd2Ti2O7", "space_group": "C2/m", "property": "altermagnetism and spin splitting", "method": {"name": "r²SCAN", "program": "dft", "known_error": "Its classing of a given order agreed with a second analysis for all 137 antiferromagnets in our tests, so it is as sure as the calculated order and structure."}, "notes": ["In the calculated order, spins are opposed in all of the Gd–Gd pairs at 3.63 Å and in none at 5.22 Å. The real crystal's pattern can be another.", "The remaining notes are on the crystal's structure and ground state.", "In a wide-gap oxide of Ti, V, Nb, Ta, Mo or W, the gap in r²SCAN is typically 0 to 15% below the measured edge of absorption, by our tests.", "r²SCAN can choose the wrong magnetic order, or give one to a crystal that really has none."], "structure": {"cell": {"a": 6.938, "b": 9.421, "c": 5.216, "beta": 101.39}, "sites": [["Gd", "4g", 0, 0.3078, 0], ["Ti", "4i", 0.2406, 0, 0.4067], ["O", "2c", 0, 0, 0.5], ["O", "4i", 0.4159, 0, 0.7219], ["O", "8j", 0.2366, 0.1607, 0.2117]], "relaxed_in": "r²SCAN", "starting_structure": "a calculated one from the Alexandria database"}, "values": {"is_altermagnet": false, "largest_spin_moment_within_a_sphere_μB": 6.85}, "measured": ["Measured on Gd2Ti2O7 (Fd-3m): ordered moment 6.7 μB (for Gd, give or take 0.1, the largest, on the ordered three quarters of sites, at 0.03 K, by neutron diffraction, on a powder)."], "ground_state": {"method": "r²SCAN", "program": "dft", "energy_above_hull_meV_per_atom": 44, "magnetic_order": "antiferromagnetic"}, "notes_on_the_results": {"notes": ["It isn't an altermagnet, since an inversion takes one spin's atoms to the other's, which makes the two spins' bands the same at every k-point. None of the orders that were searched is one.", "The remaining notes are on the crystal's structure and ground state.", "The crystal lies 44 meV per atom above another structure of this formula, one from the Materials Project in space group Fd-3m."]}}